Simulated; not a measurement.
{"material": "amorphous Ge₃₈Se₃₈.₄Te₂₃.₆", "family": "chalcogenide glasses", "design": {"Ge": 38, "As": 0, "Sb": 0, "Si": 0, "Ga": 0, "chalcogens": {"Se": 62, "Te": 38}}, "nominal_atomic_percent": {"Ge": 38, "Se": 38.44, "Te": 23.56}, "method": "A learned potential (a NEP fitted to r²SCAN-D3) cooled 16 melts of about 400 atoms from 1400 K at 0.5 K/ps in LAMMPS. The melts were cooled under 0.1 GPa, which was then released. The densities and neighbours are the potential's, at 300 K, over the 16 that stayed amorphous. The mean coordination counts an atom's neighbours, which lie within 1.18 times the sum of the covalent radii. The neighbours are counted in the same way. The rest are means over small cells, which the potential quenched faster. r²SCAN-D3 in the DFT code relaxed the atoms without spin, in a cell whose volume the potential had set, and HSE06 was run on the result. A gap lies between a cell's highest filled and lowest empty levels at Γ. The gap without tail states leaves about four orbitals per hundred atoms out of each band. The formation energy is from the elements' crystals, with no correction. The quench is many orders of magnitude faster than any real melt's, and the glass has no hydrogen or pores, so a deposited film may be denser or lighter. This composition may crystallise or unmix when it is really melted. In tests r²SCAN-D3 lowered the potential's resting cells by 20 to 75 meV/atom, so the potential's structures are approximate.", "check_against_measurements": {"summary": "This method's density was compared with 44 bulk chalcogenide glasses. It was 5% low on average and 12% low at worst, and a change between any two was off by 4.4% (root mean square). Between like glasses of one series it did no better than keeping the volume of an atom constant. The error follows the composition, for a reason that is unchecked. Ge–As–Se glasses with at most 25% Ge and at least 60% Se were 6 to 10% too light and GeS₂ 12%, while selenides with 33 to 40% Ge were within 2%, glasses with Ga within about 3%, and tellurides 0 to 5% too light. The number density is the same quantity over the known mean mass, so it has the same errors. No deposited film was compared, and nor was any gap, formation energy or coordination number.", "properties": {"density": {"bar": "met", "least_change_taken_as_resolved": "13%"}, "number density": {"bar": "met", "least_change_taken_as_resolved": "13%"}}}, "density_g_per_cm3": {"mean": 4.679, "standard_error": 0.011}, "atoms_per_nm3": {"mean": 32.012, "standard_error": 0.078}, "mean_coordination": {"mean": 2.798, "standard_error": 0.005}, "formation_energy_ev_per_atom": {"mean": -0.095, "standard_error": 0.003}, "r2scan_gap_ev": {"mean": 0.665, "standard_error": 0.04}, "r2scan_gap_without_tail_states_ev": {"mean": 1.227, "standard_error": 0.056}, "hse06_gap_ev": {"mean": 0.985, "standard_error": 0.048}, "hse06_gap_without_tail_states_ev": {"mean": 1.635, "standard_error": 0.066}, "each_glass_density_g_per_cm3": [4.727, 4.667, 4.754, 4.649, 4.663, 4.713, 4.746, 4.583, 4.692, 4.63, 4.664, 4.709, 4.689, 4.674, 4.658, 4.643], "neighbours": {"Ge": {"Ge": {"number": 0.323, "distance_angstrom": 2.56}, "Se": {"number": 2.162, "distance_angstrom": 2.441}, "Te": {"number": 1.273, "distance_angstrom": 2.694}}, "Se": {"Ge": {"number": 2.137, "distance_angstrom": 2.441}, "Se": {"number": 0.002, "distance_angstrom": 2.462}, "Te": {"number": 0.016, "distance_angstrom": 2.642}}, "Te": {"Ge": {"number": 2.054, "distance_angstrom": 2.694}, "Se": {"number": 0.026, "distance_angstrom": 2.642}, "Te": {"number": 0.222, "distance_angstrom": 2.809}}}, "small_cells": {"asked": 6, "relaxed": 6, "with_hse06": 6, "whose_relaxation_ended_early": 0, "with_crystalline_order": 0}, "run_times": ["a learned potential's quench at 0.5 K/ps in LAMMPS, 4 melts to a run, 4 runs (399 to 401 atoms): 5,169 to 6,499 s each on 4 vCPUs (AMD EPYC, Intel Xeon).", "a learned potential's quench of 6 small cells in LAMMPS (81 atoms): 322 s on 4 vCPUs (AMD EPYC).", "r²SCAN-D3 relaxation, 6 runs (80 to 81 atoms): 120 to 263 s each on 16 vCPUs (AMD EPYC, Intel Xeon).", "r²SCAN-D3 single point, 6 runs (80 to 81 atoms): 12 to 32 s each on 16 vCPUs (AMD EPYC, Intel Xeon).", "HSE06 single point, 6 runs (80 to 81 atoms): 36 to 75 s each on 16 vCPUs (AMD EPYC, Intel Xeon)."]}